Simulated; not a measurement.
{"formula": "La4Ni3Ag", "space_group": "Pmm2", "property": "relaxed structure and formation energy", "method": {"name": "r²SCAN", "program": "dft", "known_error": "On alloys and other crystals with few anions or none in our tests, it missed measured formation enthalpies by 0.05 eV per atom and volumes by 1.5% on average. Its competing phases and elements may have used any of our builds. Put on one zero, their energies agreed within 0.13 meV per atom in nine of ten, but about one magnetic run in fifty ended in another state."}, "notes": ["A learned potential took the relaxation's first steps, and DFT finished it. No distortion of lower symmetry was looked for, except any that an order of spins or orbitals brings, so the crystal may be unstable against one.", "The hull is built from a list of measured and predicted phases of these elements, in the same method. Most of those were relaxed by a learned potential and then loosely by DFT, which in a few left the potential's cell as it was.", "In our tests the cohesive energies of 22 transition metals missed by 0.4 eV per atom on average, and a compound carries its elements' errors in proportion.", "The states at the Fermi level are averaged over about 0.1 eV.", "A label such as La1 counts that element's sites, in the structure's order.", "The formation energy is relative to double hcp La, ferromagnetic fcc Ni and fcc Ag.", "Our list of phases has no other structure of this formula, so none was compared."], "structure": {"cell": {"a": 3.974, "b": 4.707, "c": 10.362}, "sites": [["La", "1a", 0, 0, 0], ["La", "1b", 0, 0.5, 0.2958], ["La", "1c", 0.5, 0, 0.4902], ["La", "1d", 0.5, 0.5, 0.7503], ["Ni", "1a", 0, 0, 0.692], ["Ni", "1b", 0, 0.5, 0.5586], ["Ni", "1c", 0.5, 0, 0.2141], ["Ag", "1d", 0.5, 0.5, 0.0653]], "relaxed_in": "r²SCAN", "before_relaxation": {"source": "a calculated one from the Alexandria database", "space_group": "Pmm2", "cell": {"a": 3.944, "b": 4.66, "c": 10.678}, "sites": [["La", "1a", 0, 0, 0], ["La", "1b", 0, 0.5, 0.2945], ["La", "1c", 0.5, 0, 0.5007], ["La", "1d", 0.5, 0.5, 0.7575], ["Ni", "1a", 0, 0, 0.7068], ["Ni", "1b", 0, 0.5, 0.5613], ["Ni", "1c", 0.5, 0, 0.2196], ["Ag", "1d", 0.5, 0.5, 0.0667]]}}, "values": {"formation_energy_eV_per_atom": -0.237, "energy_above_hull_meV_per_atom": 31, "cohesive_energy_eV_per_atom": 4.31, "band_gap_eV": 0.0, "states_at_fermi_level_per_eV_per_atom": 0.82, "unenhanced_sommerfeld_coefficient_mJ_per_K2_per_mol_of_atoms": 1.93, "density_g_per_cm3": 7.19, "volume_Å3_per_atom": 24.23, "magnetic_order": "none", "dimensions_of_bonding": 3, "is_polar": true, "nearest_neighbours_Å": {"La–Ni": 2.72, "Ni–Ni": 2.73, "Ni–Ag": 2.81}, "neighbours": {"La1": "3 Ni (2 at 2.98 and 1 at 3.19 Å), 4 Ag at 3.15 Å and 8 La (2 at 3.86, 2 at 3.97 and 4 at 4.02 Å)", "La2": "5 Ni (1 at 2.72 and 4 at 3.19 Å), 2 Ag at 3.11 Å and 8 La (4 at 3.68, 2 at 3.86 and 2 at 3.97 Å)", "La3": "7 Ni (1 at 2.86, 2 at 2.88 and 4 at 3.16 Å) and 8 La (2 at 3.58, 4 at 3.68 and 2 at 3.97 Å)", "La4": "6 Ni (2 at 2.81 and 4 at 3.14 Å), 1 Ag at 3.27 Å and 8 La (2 at 3.58, 2 at 3.97 and 4 at 4.02 Å)", "Ni1": "2 Ni at 2.73 Å and 7 La (2 at 2.88, 4 at 3.14 and 1 at 3.19 Å)", "Ni2": "7 La (1 at 2.72, 2 at 2.81 and 4 at 3.16 Å) and 2 Ni at 2.73 Å", "Ni3": "2 Ag at 2.81 Å and 7 La (1 at 2.86, 2 at 2.98 and 4 at 3.19 Å)", "Ag": "2 Ni at 2.81 Å (114° apart) and 7 La (2 at 3.11, 4 at 3.15 and 1 at 3.27 Å)"}, "shortest_distances_of_other_pairs_Å": {"Ag–Ag": 3.97}, "lowest_mixture_of_other_formulas": [{"formula": "LaNi", "space_group": "Cmcm", "share_of_atoms": 0.5, "formation_energy_eV_per_atom": -0.264, "structure_is_from": "the Materials Project"}, {"formula": "La4Ni2Ag3", "space_group": "P2/m", "share_of_atoms": 0.352, "formation_energy_eV_per_atom": -0.289, "structure_is_by_analogy": true}, {"formula": "La12Ni6Ag", "space_group": "Im-3", "share_of_atoms": 0.148, "formation_energy_eV_per_atom": -0.23, "structure_is_from": "Alexandria"}], "energy_above_that_mixture_meV_per_atom": 31}, "notes_on_the_results": {"notes": ["No lower state came from starting with parallel or opposed spins."]}, "run_times": {"relaxation_and_ground_state": ["The learned potential PET-OMat, first guess at the structure, which DFT may not use (8 atoms): 12 s on 4 vCPUs (AMD EPYC).", "r²SCAN single point, 11 runs (8 atoms): from 14 s (180 k-points, light settings) to 42 s (48 k-points, spin-polarised) on 4 vCPUs (AMD EPYC), summing to 5.3 min.", "r²SCAN single point, 2 runs (16 atoms, spin-polarised, light settings): 31 s (84 k-points) and 37 s (96 k-points) on 16 vCPUs (AMD EPYC).", "r²SCAN relaxation (8 atoms, 192 k-points, 6 steps): 20 s on 16 vCPUs (AMD EPYC).", "r²SCAN single point with band energies (8 atoms, 240 k-points, bands at 228 k-points): 16 s on 16 vCPUs (AMD EPYC).", "Together these used 50 vCPU-minutes."]}}